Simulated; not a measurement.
{"formula": "MgPd5Ag2", "space_group": "I4/mmm", "property": "electric field gradients and quadrupole couplings", "method": {"name": "r²SCAN", "program": "our DFT code", "known_error": "In our tests on 74 crystals, 83 quadrupole couplings of various elements lay typically 10% from the measured ones, and within 25% four times in five, though small ones can be far off."}, "notes": ["The gradients are for atoms at rest. Vzz is the tensor's principal value of largest size. A coupling is the size of eQVzz/h, for the isotope's tabulated quadrupole moment Q (Stone, IAEA, INDC(NDS)-0833, 2021). A site's number counts its element's sites in the structure's order."], "caution": "Some of these results are doubtful; see the notes after them.", "values": {"sites": {"Mg": {"Vzz_1e21_V_per_m2": -0.04}, "Pd1": {"Vzz_1e21_V_per_m2": -4.44, "asymmetry": 0.0, "isotope": "105Pd", "quadrupole_coupling_size_MHz": 70.9, "highest_NQR_line_MHz": 21.3}, "Pd2": {"Vzz_1e21_V_per_m2": 2.6, "asymmetry": 0.33, "isotope": "105Pd", "quadrupole_coupling_size_MHz": 41.4, "highest_NQR_line_MHz": 12.2}, "Ag": {"Vzz_1e21_V_per_m2": -1.46, "asymmetry": 0.0}}}, "structure": {"cell": {"a": 3.95, "c": 15.99}, "sites": [["Mg", "2a", 0, 0, 0], ["Pd", "2b", 0, 0, 0.5], ["Pd", "8g", 0, 0.5, 0.1216], ["Ag", "4e", 0, 0, 0.2498]], "relaxed_in": "r²SCAN", "starting_structure": "a calculated one from the Alexandria database"}, "ground_state": {"method": "r²SCAN", "program": "our DFT code", "energy_above_hull_meV_per_atom": 7, "magnetic_order": "none"}, "notes_on_the_results": {"notes": ["The gradient at Pd1 and Pd2 is what is left of large parts that cancel. In our repeats of gradients over 0.3 × 10²¹ V/m² that passed our other checks, our DFT code's and VASP's sizes differed by over a quarter at 3 of 36 sites of Pd and 12 of 55 of Pt.", "At Pd1, Pd2 and Ag, a coarser mesh of k-points may change the gradient by up to a quarter, or by 0.04 × 10²¹ V/m² where it is small.", "At Mg the asymmetry comes out as 0.00, with Vzz along c, and 25Mg's coupling and highest NQR line as 0.181 and 0.054 MHz. Only Vzz is given as a value, and it shows only that the gradient is near zero, since in a metal so small a one may be mostly the k-mesh's noise."]}, "run_times": {"this_property": ["Our DFT code, r²SCAN single point with electric field gradients (8 atoms, 3,087 k-points): 14 s on 16 vCPUs (AMD EPYC).", "Our DFT code, r²SCAN single point with electric field gradients (8 atoms, 1,600 k-points): 32 s on 4 vCPUs (AMD EPYC).", "Together these used 5.9 vCPU-minutes."]}}